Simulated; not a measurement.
{"formula": "Sc2CrHfS6", "space_group": "R3", "property": "magnetocrystalline anisotropy and orbital moments", "method": {"name": "r²SCAN with spin–orbit coupling, in the projected form, by second variation", "program": "dft", "known_error": "Our tests hardly cover such a crystal, and so don't give its error. r²SCAN has no unique form for spins that can tilt. On 60 random magnets with small cells, in the DFT code but with older PAW data and coarser k-meshes, the spin–orbit part in its multicollinear form, which we trust less, differed from the projected form's by a median of 21%, and had the other sign for 6. In the projected form, second variation came within 10% of self-consistent runs for 56 of the 58 of those that had both."}, "notes": ["These values belong to the calculated collinear order, which may well not be the real one, and another order would have others.", "With so heavy an element, second variation can be a third off a self-consistent result.", "None of the insulators with first-row d³ or high-spin d⁵ ions that we set against measurement had a measured anisotropy over 0.3 meV per magnetic atom. Where the calculated one was larger, PBE and r²SCAN have differed by as much as a factor of two or three.", "The anisotropy is for 0 K, and includes the dipolar energy. We haven't tested the orbital moments against measurements.", "The remaining notes are on the crystal's structure and ground state.", "r²SCAN can choose the wrong magnetic order, or give one to a crystal that really has none.", "r²SCAN puts the magnetic metals Cr, Fe and Co too low in energy beside many of their compounds, so this crystal's energy above the hull may be too high."], "caution": "Some of these results are doubtful; see the notes after them.", "values": {"anisotropy_constant_MJ_per_m3": 0.31, "anisotropy_energy_meV_per_magnetic_atom": 0.39, "easy_axis": "[1 −0.37 0.35]", "hard_axis": "[1 −0.71 −0.69]", "direction_is_clear_of_the_known_error": null, "orbital_moments_μB": {"spins along [1 −0.37 0.35]": {"Cr": -0.03}, "spins along [0.79 1 −0.03]": {"Cr": -0.012}}}, "structure": {"cell": {"a": 6.374, "c": 17.517}, "sites": [["Sc", "3a", 0, 0, 0], ["Sc", "3a", 0, 0, 0.4992], ["Cr", "3a", 0, 0, 0.1902], ["Hf", "3a", 0, 0, 0.6889], ["S", "9b", 0.0245, 0.3511, 0.262], ["S", "9b", 0.0278, 0.6773, 0.7632]], "relaxed_in": "r²SCAN", "starting_structure": "a calculated one from the Alexandria database"}, "ground_state": {"method": "r²SCAN", "program": "dft", "energy_above_hull_meV_per_atom": 59, "magnetic_order": "antiferromagnetic", "kind_of_order_is_decided_in_this_method": false}, "notes_on_the_results": {"notes": ["In the calculated order, spins are opposed in 2/3 of the Cr–Cr pairs at 6.37 Å and in 1/3 at 6.90 Å. The real crystal's pattern can be another.", "These values may be far off, even in sign, since it is an insulator whose Cr has 4 of one spin's d orbitals, and none of the other's, over 80% full.", "Spin–orbit coupling is added to the collinear state by second variation. In r²SCAN the spin moments within atomic spheres are Cr ±3.30 μB. Without spin–orbit coupling, and on a rough k-mesh, the gap is about 0.4 eV.", "The easiest direction comes out as [1 −0.37 0.35]. Spins along [0.79 1 −0.03] cost 0.393 meV per magnetic atom more, and along [1 −0.71 −0.69], the hardest, 0.584. The barrier between the first two is K = 0.306 MJ/m³, to within about 0.007 from the k-points and their smearing. The order has less symmetry than the crystal, and this is for the domain whose spins are reversed by the shortest step along [110] and kept by that along b.", "In meV per magnetic atom, the energy along [0.79 1 −0.03] less that along [1 −0.37 0.35] is made of +0.391 from spin–orbit coupling in second variation and +0.002 from the dipolar fields between the atoms (without a sample's shape). Half the change in each element's spin–orbit energy is Sc +0.000, Cr +0.345, Hf +0.077, S −0.027. That splits what two elements cause together equally between them, and would add up to the first part if second order were exact.", "Orbital moments are means over a site's atoms, projected on orthogonalised (Löwdin) atomic orbitals, in second variation, and positive where parallel to the atom's spin.", "The dipolar part is summed over the spin density of the run without spin–orbit coupling. It leaves out each atom's field on itself, taking an atom to be all the points that lie nearest to it. With touching spheres as the atoms, it would be +0.004 meV per magnetic atom, in place of +0.002.", "In its projected form, r²SCAN sees the spin density only along the direction that is being tested, so a tilt of the spins away from that direction has no exchange field.", "The finest k-mesh has 384 points, with a smearing of 0.05 eV. The directions are compared by their free energies at that smearing. The PAW data and the cutoff, of 528 eV, are the defaults of the DFT code.", "The remaining notes are on the crystal's structure and ground state.", "The magnetic order is undecided, since the lowest states are too close to rank with confidence.", "In its magnetic order, a distortion strains the crystal by up to 2.1% and shifts atoms by up to 0.08 Å, which is averaged out in the structure that is given.", "Without a U, the gap in r²SCAN of a compound with moments on an open d shell can be several times too narrow."]}, "run_times": {"this_property": ["r²SCAN single point (20 atoms, 48 k-points, spin-polarised): 2.3 min on 8 vCPUs (Intel Xeon).", "NumPy and SciPy, dipolar sum over the spin density: 30 s on 8 vCPUs (Intel Xeon).", "r²SCAN single point with force-theorem magnetic anisotropy, continued from the converged state (20 atoms, 48 k-points, 384-point k-mesh for the non-self-consistent bands, spin-polarised): 22 min on 8 vCPUs (Intel Xeon).", "Together these used 3.3 vCPU-hours."]}}